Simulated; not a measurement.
{"formula": "Ni6IrPt", "space_group": "P4/mmm", "property": "plasma frequency and Fermi velocity", "method": {"name": "r²SCAN", "program": "The DFT code and BoltzTraP2 26.3.1", "known_error": "In our tests on 28 metals, its plasma frequencies missed the measured ones by 13% in the median and were mostly too high, most of all in the magnets Fe and FeSn, at 1.7 and 2.6 times the measured."}, "notes": ["BoltzTraP2 interpolated the bands from 3598 irreducible k-points. The sums over the Fermi surface are at 300 K, without spin–orbit coupling. The plasma frequency is Drude's, unscreened. All electrons are taken to have one mean free path λ, which isn't calculated. Correlations that make electrons heavier are left out.", "These are the figures of the magnetic order that is given, and can change much with that order.", "The remaining notes are on the crystal's structure and ground state.", "The magnetic orders were compared without spin–orbit coupling, which is strong on Ir, and can change which is lowest.", "r²SCAN can give a metal moments that are too large, or that the real one lacks, and can choose the wrong order."], "values": {"plasma_frequency_eV": 5.93, "rms_fermi_velocity_1e5_m_per_s": 3.46, "resistivity_times_mean_free_path_1e-16_ohm_m2": 6.52, "lowest_plasma_frequency_eV": 5.76, "highest_plasma_frequency_eV": 6.01, "resistivity_times_mean_free_path_along_best_axis_1e-16_ohm_m2": 6.17, "resistivity_times_mean_free_path_along_worst_axis_1e-16_ohm_m2": 7.35, "spin_polarisation_of_current_percent": 39}, "structure": {"cell": {"a": 3.611, "c": 7.222}, "sites": [["Ni", "1a", 0, 0, 0], ["Ni", "1b", 0, 0, 0.5], ["Ni", "4i", 0, 0.5, 0.2465], ["Ir", "1c", 0.5, 0.5, 0], ["Pt", "1d", 0.5, 0.5, 0.5]], "relaxed_in": "r²SCAN", "starting_structure": "a calculated one from the Alexandria database"}, "ground_state": {"method": "r²SCAN", "program": "dft", "energy_above_hull_meV_per_atom": 21, "magnetic_order": "ferromagnetic"}, "notes_on_the_results": {"notes": ["The plasma frequency is 6.01 eV in the ab plane and 5.76 along c, with a root mean square of 5.93.", "The resistivity times λ is 6.17 × 10⁻¹⁶ Ω m² in the ab plane and 7.35 along c, with a harmonic mean of 6.52.", "The mean plasma frequency is 4.95 eV for the majority spin and 3.26 eV for the minority spin, which add in squares. In these sums the two spins have 0.22 and 1.11 states per eV and atom, with root-mean-square velocities of 7.14 and 2.08 × 10⁵ m/s. With one relaxation time, the current's spin polarisation is 39%, in favour of the majority spin."]}, "run_times": {"this_property": ["r²SCAN single point with band energies, 19 runs (8 atoms, 968 k-points, spin-polarised): from 11 s (bands at 449 k-points) to 32 s (bands at 320 k-points) on 16 vCPUs, summing to 7.4 min.", "BoltzTraP2, band interpolation and Boltzmann transport, 4 runs (8 atoms, 22 bands): from 30 s (500 irreducible k-points) to 47 s (90 irreducible k-points) on 4 vCPUs (AMD EPYC), summing to 2.6 min.", "BoltzTraP2, band interpolation and Boltzmann transport (8 atoms, 22 bands, 3,598 irreducible k-points): 4.0 min on 32 vCPUs (AMD EPYC).", "Together these used 4.3 vCPU-hours."]}}